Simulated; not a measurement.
{"formula": "Mg3Se2S", "space_group": "Cc", "property": "quasiparticle band gap", "method": {"name": "G₀W₀ from r²SCAN, without phonons or spin–orbit coupling, but for the values that name the coupling", "program": "dft", "known_error": "In our tests on 44 semiconductors without heavy atoms, none an oxide, G₀W₀ from r²SCAN missed the measured band gap by 0.15 eV on average, and was more often too wide."}, "notes": ["For the gap with spin–orbit coupling, each band edge is moved as the coupling moves it in r²SCAN.", "Excitons absorb light below this gap: by some tens of meV in a covalent semiconductor, by up to several tenths of an eV in an oxide, and by 1 to 4 eV where molecular ions or separate groups, such as NO₂⁻ or VO₄³⁻, hold them.", "The DFT code gives the quasiparticle levels, and our own scripts extrapolate them in plane waves and k-points and interpolate them onto a denser mesh of k-points.", "Coordinates of k are in the reciprocal axes of the conventional cell."], "caution": "Some of these results are doubtful; see the notes after them.", "values": {"band_gap_eV": 4.84, "gap_type": "direct, or nearly so", "valence_top_at": "Γ", "conduction_bottom_at": "Γ", "least_direct_gap_eV": 4.84, "numerical_error_eV": 0.06, "quasiparticle_weight_at_valence_top": 0.79, "quasiparticle_weight_at_conduction_bottom": 0.83, "gap_between_the_same_states_in_r²SCAN_eV": 3.54, "gap_between_the_same_states_with_bare_exchange_eV": 9.7, "band_gap_with_spin_orbit_eV": 4.75, "least_direct_gap_with_spin_orbit_eV": 4.75}, "structure": {"cell": {"a": 7.143, "b": 12.379, "c": 7.138, "beta": 109.4}, "sites": [["Mg", "4a", 0, 0.0774, 0], ["Mg", "4a", 0.0032, 0.2436, 0.5133], ["Mg", "4a", 0.0176, 0.4162, 0.0138], ["Se", "4a", 0.3811, 0.0839, 0.1337], ["Se", "4a", 0.3824, 0.2525, 0.6336], ["S", "4a", 0.3818, 0.4186, 0.1342]], "relaxed_in": "r²SCAN+rVV10", "starting_structure": "a calculated one from the Alexandria database"}, "ground_state": {"method": "r²SCAN+rVV10", "program": "dft", "energy_above_hull_meV_per_atom": 39, "band_gap_eV": 3.48, "magnetic_order": "none"}, "notes_on_the_results": {"notes": ["G₀W₀ starts from r²SCAN without rVV10, whose gap on this structure is 3.54 eV.", "Other k-points, in another valley or along a flat band, lie so near an edge in energy that whether the gap is direct is too close to tell. Taken at face value, the valence band is 0.02 eV lower at a point near k = (0, 0.5, 0) than at Γ.", "On 24 k-points, with the screening and the empty bands cut off at 100 eV, G₀W₀'s gap is an unconverged 4.64 eV. Extrapolating the mesh, from 8 and 24 points, changes that by +0.01 eV. Extrapolating the basis, by runs with harder PAW files and cutoffs of up to 260 eV on a coarser mesh, and by a remainder that is fitted to higher cutoffs in small cells, changes it by +0.19 eV. The numerical error is about ±0.06 eV, mostly from the basis."]}, "run_times": {"this_property": ["G₀W₀@r²SCAN quasiparticle energies with their ground state, 3 runs (12 atoms): from 10 s (4 k-points, 744 bands, 100 eV screening cutoff) to 18 s (2×2×2 k-mesh, 744 bands, 100 eV screening cutoff) on 4 vCPUs (AMD EPYC), summing to 43 s.", "G₀W₀@r²SCAN quasiparticle energies with their ground state, 2 runs (12 atoms): 31 s (24 k-points, 744 bands, 100 eV screening cutoff) and 43 s (4 k-points, 1,501 bands, 165 eV screening cutoff) on 16 vCPUs (AMD EPYC).", "G₀W₀@r²SCAN quasiparticle energies with their ground state (12 atoms, 4 k-points, 2,902 bands, 260 eV screening cutoff): 50 s on 60 vCPUs (AMD EPYC).", "r²SCAN+rVV10 single point with band energies (12 atoms, 36 k-points, bands at 6 k-points): 31 s on 4 vCPUs (AMD EPYC 7R43).", "r²SCAN single point (12 atoms, 36 k-points): 11 s on 4 vCPUs (Intel Xeon Platinum 8488C).", "r²SCAN single point (12 atoms, 135 k-points): 3 s on one H100 GPU.", "r²SCAN single point with band energies, 2 runs (12 atoms, 36 k-points): 11 s (bands at 13 k-points) and 34 s (bands at 78 k-points) on 4 vCPUs.", "r²SCAN+SOC single point with band energies (12 atoms, 36 k-points, with a search for the band edges over many further k-points): 95 s on 4 vCPUs (Intel Xeon Platinum 8488C).", "Together these used 85 vCPU-minutes and 3 s of an H100."]}}